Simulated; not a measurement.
{"fragment": "W(OH)", "formula": "WHO", "face": "tetragonal WSi₂(112)", "about": "Part of a network of reactions for the thermal atomic layer deposition of WSi2 on itself. The slab was cut from the crystal at rev-vdW-DF2's lattice (a = 3.226, c = 7.858 Å), and is 8.4 Å thick, with its lowest 57% of atoms held and Si outermost. In rev-vdW-DF2 it had the lowest surface energy of 19 endings of 9 low-index faces that aren't polar, each in its smallest cell, at chemical potentials midway between those of the film's equilibria with its two neighbouring solids. In rev-vdW-DF2's tests of this slab with Cl, CO and an adatom, a finer k-mesh than the energies' moved an energy of adsorption by up to 0.005 eV (0.3%), a wider cell (where the site was the same) by 0.04 eV (2.4%), and more held layers by 0.09 eV (5.5%), where the percentages are of those energies' mean size. Its outer atoms shift off their symmetric places, in patterns that lie within 0.02 eV a cell of one another. The film is taken to be this form of the crystal, though it may grow in another, or be amorphous.", "method": "Plane-wave PAW DFT. rev-vdW-DF2 made the structures and vibrations, from starts that learned potentials proposed, and r²SCAN+rVV10, optB88-vdW and RPBE are single points on those structures. optB88-vdW is close kin to rev-vdW-DF2, so their agreement shows little, and RPBE has no dispersion, so it binds large fragments too weakly. A star marks what is adsorbed. Each fragment is alone in its cell on a clean face, where a film that grows is crowded and rough. Energies are electronic, with no zero-point energy unless they say so. The slab is W24Si60, with its lowest 48 atoms held, in a cell of 1.24 nm² by 25 Å, with a dipole correction. Its k-mesh is 2×2 shifted for structures and 3×3 for energies, which are extrapolated from a Gaussian smearing of 0.2 eV. Each energy had a search for lower electronic states. rev-vdW-DF2's also tested for a magnet, and the other methods have spin only where it found one. Free molecules and solids were relaxed in rev-vdW-DF2 too, in cells and meshes of their own, and each method has one cutoff for them and the slab. Atoms count as bonded within 1.22 times the sum of their covalent radii plus 0.1 Å, and hollows of different stacking aren't told apart. Wavenumbers are with the slab held still, so by the reduced mass the stretch of a bond to one of its atoms is too low, by up to about half where that atom is much the lighter.", "search": "The learned potential PET-MAD relaxed 40 starts, which were made by docking it at random sites. It then tried 16 changes to the lowest. Another learned potential relaxed 48 more starts. DFT relaxed 3 of the proposed structures.", "known_errors": ["Against 9 binding energies of H, O and small molecules on Ru, Rh and Ir, derived from measurements, the mean absolute error was 0.33 eV (29% of the mean size) in rev-vdW-DF2, 0.49 (43%) in r²SCAN+rVV10, 0.33 (29%) in optB88-vdW and 0.29 (25%) in RPBE. In rev-vdW-DF2, all of them were too strong. RPBE's error is mostly that of NH₃ and two alkanes, which it binds too weakly or not at all. In rev-vdW-DF2, 7 differences between them of over 0.2 eV (0.61 on average) were 25% off, and 100% had the right sign. So rev-vdW-DF2 missed our pass mark (0.2 eV and 25%, with differences under 50% off and 85% right in sign). Trends between faces are barely tested. No measured case had a halogen, a precursor or a large ligand, or was on Mo or a compound.", "In all 26 whole reactions that were checked against tabulated enthalpies (of metal halides, carbonyls and RuO₄), all four methods put the way from the gaseous precursor to the film too far uphill, by a mean 1.6 to 1.9 eV a molecule (47% to 57% of the mean size). Their spread doesn't show this error, and how it's shared among the steps is unknown.", "A random 75 early fragments were searched again, about three times as hard and from another seed. In rev-vdW-DF2 that found a state over 0.1 eV lower (3% of a mean formation energy) in 6 of them, by at most 0.8 eV. The larger ones among them had had about 50 to 65 starts on PET-MAD, where later ones have 112."], "first_starts_that_became_something_else_on_PET-MAD": {"W* + OH*": 3}, "formation_energy_eV": {"reaction": "W(solid) + H2O(g) → W(OH)* + 0.5 H2(g)", "rev-vdW-DF2": -0.53, "r²SCAN+rVV10": -0.63, "optB88-vdW": -0.59, "RPBE": -0.48, "range": "0.15 eV, 27% of their mean size (0.10 eV without RPBE)", "signs": "agree"}, "in_rev-vdW-DF2": {"bonded": "W to 5 Si and 2 W", "bonds_to_the_slab_Å": {"W1–Si(s)": [2.5, 2.52, 2.53, 2.6, 2.62], "W1–W(s)": [3.24, 3.24]}, "own_bonds_Å": {"W1–O2": 1.88, "O2–H3": 0.97}, "bader_charge_e": 0.14, "bader_charges_e": {"W1": 0.66, "O2": -1.12, "H3": 0.59}, "work_function_eV": {"clean": 4.63, "with_it": 4.22}, "d_band_centre_of_the_bonded_atoms_when_clean_eV": -0.31, "largest_move_of_a_slab_atom_Å": 0.29, "wavenumbers_cm-1": "78 90 137 137 168 245 384 678 3742", "poses_and_their_eV_above_it_on_the_structures_mesh": [["W to 5 Si and 2 W", 0.0], ["W to 5 Si and 2 W; O to 1 Si", 0.7]], "structure_Å": "W1 0.00 0.00 0.78; O2 -0.03 -0.03 2.66; H3 -0.46 -0.48 3.40; Si(s) 0.01 0.01 -1.84; W(s) 2.46 -0.76 -1.19; W(s) -0.77 2.45 -1.19; Si(s) 1.59 1.58 -0.32; Si(s) -1.59 -1.60 -0.50; Si(s) 0.82 -2.27 0.03; Si(s) -2.27 0.81 0.03"}, "run_times": ["a search for a fragment's poses with the learned potential PET-MAD (87 atoms): 177 s on 16 vCPUs (AMD EPYC).", "relaxations with a learned potential, and not DFT (87 atoms): 11 s on one shared H100.", "rev-vdW-DF2 relaxation of a slab, 4 runs (84 to 87 atoms): 26 to 182 s each on 16 vCPUs (AMD EPYC).", "rev-vdW-DF2 single point on a slab, with a search for lower electronic states, 3 runs (84 to 87 atoms): 16 to 318 s each on 16 vCPUs (AMD EPYC).", "r²SCAN+rVV10 single point on a slab, with a search for lower electronic states, 2 runs (84 to 87 atoms): 82 to 167 s each on 16 vCPUs (AMD EPYC).", "optB88-vdW single point on a slab, with a search for lower electronic states, 2 runs (84 to 87 atoms): 29 to 61 s each on 16 vCPUs (AMD EPYC).", "RPBE single point on a slab, with a search for lower electronic states, 2 runs (84 to 87 atoms): 19 to 48 s each on 16 vCPUs (AMD EPYC, Intel Xeon).", "rev-vdW-DF2 force constants of an adsorbate by finite differences in the DFT code (87 atoms): 324 s on 16 vCPUs (AMD EPYC)."]}